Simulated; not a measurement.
{"material": "amorphous In₃₆Al₂₆Ga₂₄Sn₁₄ oxide", "nominal_atomic_percent": {"Al": 10.12, "Ga": 9.34, "In": 14.01, "O": 61.09, "Sn": 5.45}, "how_its_cells_were_made": "The learned potential PET-MAD-S 1.6 cooled 6 melts of about 102 atoms (starting temperature 3300 to 3500 K) at 72 to 78 K/ps, with its pressure corrected to DFT's, to 45% of their starting temperature, and then to 300 K in a few ps. VASP, in r²SCAN+rVV10 without spin, then relaxed each glass's atoms and volume at 0 K. Springs kept the hot anions from pairing. So fast a quench leaves more disorder than a real glass has, and the composition may really crystallise or unmix.", "cells": 6, "density": {"method": "The volume that VASP's r²SCAN+rVV10 gave after the learned potential's quench.", "known_error": "It was 4% from the measured density (root mean square) in 45 oxide glasses and dense films.", "g_per_cm3": 5.64}, "thermal_conductivity": {"method": "Calculated by the harmonic theory of Allen and Feldman, in r²SCAN+rVV10 without spin, by our plane-wave PAW DFT code. That relaxed each cell's atoms again at its volume, to 0.003 eV/Å, and found its force constants by perturbation theory, at 500 eV and Γ. They were interpolated to 4×4×4 wavevectors, with the long-ranged forces of the Born charges. A mode's diffusivity sums its couplings to the others by the heat flux, and we gave that sum's delta function a Gaussian's standard deviation of 1.1 to 1.2 meV, which is four spacings of the lower half of the modes. The modes have Bose–Einstein statistics, and the structure is frozen at every temperature. Anharmonicity, the long free paths of sound waves, any electrons' heat and a film's interfaces are left out.", "known_error": "It usually reads low, and it failed its check on films. For about 55 bulk oxide glasses at room temperature, it gave a median 0.8 of the measured value, and 0.65 to 1.1 for eight in ten. About a quarter of those were measured as diffusivities, which we multiplied by our own heat capacities. For 19 oxide and nitride films the median was 0.8 too, but that range was 0.5 to 1.6, and it predicted the changes between one laboratory's films no better than assuming none. In–Zn and In–Ga–Zn oxides read 0.45 to 0.75, and no oxide of Hf or Zr could be checked. Other temperatures are nearly unchecked, and the cold values can be much lower still, as Si₃N₄'s was at 100 K.", "numerical_tests": "In tests on three to fourteen oxide cells each, other k-points, a higher cutoff or HSE06 moved the value at 300 K by under 2%. Twice the atoms moved Al₂O₃'s by 2%, and SiO₂'s by −1 ± 8%. VASP's force constants, with our own sum, agreed within 3% in two cells.", "at_300_k_w_per_m_k": 0.825, "its_standard_error_over_the_cells": 0.01, "by_cell_at_300_k_w_per_m_k": {"1": 0.805, "2": 0.858, "3": 0.813, "4": 0.783, "5": 0.834, "6": 0.854}, "thermal_diffusivity_at_300_k_mm2_per_s": 0.331, "by_temperature_w_per_m_k": {"100 K": 0.429, "150 K": 0.583, "200 K": 0.691, "250 K": 0.769, "300 K": 0.825, "400 K": 0.894, "500 K": 0.933, "600 K": 0.956}}, "minimum_thermal_conductivity": {"method": "Cahill and Pohl's formula, for comparison, with the speeds of sound from Voigt's averages of VASP's r²SCAN+rVV10 elastic constants. For those a learned potential proposed how the ions follow a strain.", "known_error": "For about 75 oxides and nitrides, the value at 300 K was a median 1.0 times the measured one, and 0.7 to 1.6 for eight in ten. Such cells' Young's moduli average about a fifth under the measured ones, so the speeds are probably a tenth low.", "longitudinal_and_transverse_speeds_km_per_s": [5.68, 2.87], "at_300_k_w_per_m_k": 1.0, "at_high_temperature_w_per_m_k": 1.2}, "thermodynamics": {"method": "Our harmonic sums over the same r²SCAN+rVV10 modes of our DFT code, at constant volume.", "known_error": "They weren't checked against measurements. They leave out anharmonicity, expansion, the glass transition and the configurational entropy.", "heat_capacity_j_per_g_k": {"100 K": 0.178, "150 K": 0.269, "200 K": 0.343, "250 K": 0.4, "300 K": 0.442, "400 K": 0.498, "500 K": 0.53, "600 K": 0.549}, "vibrational_entropy_at_300_k_j_per_k_and_mole_of_atoms": 18.9, "zero_point_energy_mev_per_atom": 72.0}, "vibrations": {"method": "Our sums over the same harmonic r²SCAN+rVV10 modes and Allen–Feldman diffusivities of our DFT code, with the cells pooled. A participation ratio is 1 where all atoms share a mode's energy equally.", "known_error": "They weren't checked against measurements. In four cells of various glasses, VASP's wavenumbers agreed within about 5 cm⁻¹ (root mean square). So small a cell describes the lowest band poorly, and overstates a localised mode's participation ratio.", "columns": ["per cent of the modes", "their mean diffusivity in mm²/s", "per cent of the conductivity at 300 K", "their mean participation ratio at Γ", "per cent of the infrared intensity at Γ, by the Born charges of every cell"], "by_wavenumber_per_cm": {"0 to 50": [1.3, 1.008, 5.3, 0.14, 0.2], "50 to 100": [6.9, 0.513, 14.4, 0.23, 1.0], "100 to 150": [9.5, 0.44, 16.6, 0.3, 1.8], "150 to 200": [8.9, 0.399, 13.7, 0.38, 3.1], "200 to 250": [8.4, 0.35, 11.0, 0.4, 5.4], "250 to 300": [7.5, 0.3, 8.0, 0.41, 5.8], "300 to 350": [6.7, 0.262, 6.0, 0.36, 6.3], "350 to 400": [5.9, 0.219, 4.1, 0.34, 5.6], "400 to 450": [6.0, 0.234, 4.2, 0.31, 8.9], "450 to 500": [6.1, 0.244, 4.0, 0.29, 11.0], "500 to 550": [5.9, 0.241, 3.5, 0.28, 12.5], "550 to 600": [5.4, 0.232, 2.8, 0.25, 8.8], "600 to 650": [5.3, 0.211, 2.3, 0.25, 7.5], "650 to 700": [5.0, 0.201, 1.9, 0.2, 8.0], "700 to 750": [4.4, 0.168, 1.2, 0.16, 4.9], "750 to 800": [3.2, 0.138, 0.7, 0.11, 4.2], "800 to 850": [2.3, 0.115, 0.3, 0.08, 2.8], "850 to 900": [1.0, 0.065, 0.1, 0.04, 1.7], "900 to 950": [0.3, 0.034, 0.0, 0.04, 0.5]}}, "dielectric_response": {"method": "Perturbation theory in r²SCAN+rVV10 by our DFT code, on a shifted 2×2×2 mesh, with the ions' part from the harmonic modes at Γ. One soft mode can dominate that part in a cell, so these are medians over every cell.", "known_error": "These weren't themselves checked against measurements. In 356 oxide cells both constants were a median 2% above those of a method in VASP, whose static constant erred by about 25% against measured oxides. That one was 1.6 to 1.8 times too high for five of nine films with much La or Zr, and only 0.4 to 0.6 of the four highest measured constants, those of Nb₂O₅, SrTa₂O₆, LaLuO₃ and a bismuth borate.", "electronic_dielectric_constant": 3.79, "static_dielectric_constant": 12.9, "mean_born_charges_e": {"Al": 2.86, "Ga": 2.94, "In": 3.26, "O": -2.02, "Sn": 3.96}}, "run_times": ["r²SCAN+rVV10 relaxation, perturbation theory with a field and Allen–Feldman sums in our DFT code, 6 runs (100 to 103 atoms): 514 to 807 s each on 16 vCPUs (AMD EPYC)."]}